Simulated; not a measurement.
{"formula": "La3AsO6", "space_group": "Cmc2_1", "property": "lattice thermal conductivity", "of": {"temperature_K": 300}, "method": {"name": "harmonic phonons by finite displacements in r²SCAN", "program": "Our DFT code for the forces and phonopy 4.13 for the interpolation, with our own scripts for the force constants and sums", "known_error": "In our tests of r²SCAN, 11 of 136 crystals with a measured structure had an imaginary mode, and in 7 crystals whose lowest mode was at 20i to 73i cm⁻¹, VASP's lay within 9 cm⁻¹ of it."}, "notes": ["Wavevectors q are in the reciprocal axes of the conventional cell. After ≡ comes the shortest equivalent one.", "The remaining notes are on the crystal's structure and ground state.", "The gap in r²SCAN is typically 20 to 30% too narrow, by our tests."], "structure": {"cell": {"a": 9.345, "b": 11.714, "c": 6.206}, "sites": [["La", "4a", 0, 0.0998, 0], ["La", "8b", 0.197, 0.3913, 0.0396], ["As", "4a", 0, 0.3267, 0.5965], ["O", "4a", 0, 0.2814, 0.1247], ["O", "4a", 0, 0.4549, 0.7615], ["O", "8b", 0.1455, 0.2498, 0.7169], ["O", "8b", 0.1626, 0.0107, 0.2707]], "relaxed_in": "r²SCAN", "starting_structure": "a calculated one from the Alexandria database"}, "values": {"conductivity_W_per_m_K": null}, "ground_state": {"method": "r²SCAN", "program": "our DFT code", "energy_above_hull_meV_per_atom": 43, "magnetic_order": "none"}, "notes_on_the_results": {"notes": ["No conductivity was calculated, since the Boltzmann equation needs every phonon to be real.", "There are imaginary modes at 3 of the 6 wavevectors that were calculated. The lowest calculated mode is 61i cm⁻¹ at the zone-boundary point q = (1, 0, 0) ≡ (0, 1, 0). It has 42% of its kinetic energy on La, 35% on As and 24% on O. So the crystal would distort at 0 K, unless zero-point motion prevents it. Heat can make such a structure stable, which harmonic phonons can't show."]}, "run_times": {"this_property": ["Our DFT code, r²SCAN single point, 35 runs (20 atoms, 32 k-points): 16 to 31 s each on 4 vCPUs (AMD EPYC), summing to 14 min.", "Our DFT code, r²SCAN single point, 111 runs (40 atoms, 16 k-points): 11 to 27 s each on 16 vCPUs (AMD EPYC), summing to 32 min.", "Our DFT code, r²SCAN DFPT permittivity and Born charges with their ground state (20 atoms, 32 k-points, further k-points of its own for the field's response): 20 s on 16 vCPUs (AMD EPYC).", "phonopy, phonon spectrum and thermal properties from given force constants (20 atoms): 5 s on 4 vCPUs (Intel Xeon).", "phonopy, phonon density of states from given force constants (20 atoms): 2 s on 4 vCPUs (Intel Xeon).", "Together these used 9.6 vCPU-hours."]}}